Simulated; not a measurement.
{"material": "amorphous Nd₀.₆Ca₀.₄O₁.₃ on monolayer MoS₂", "family": "amorphous insulators on monolayer channels", "design": {"channel": "MoS2", "host": "Nd", "guest": "Ca", "share": 0.4, "nitrogen": 0}, "what": "one cell of amorphous Nd₀.₆Ca₀.₄O₁.₃", "formula": "Ca17Nd26O56", "method": "Quenched from the melt with the learned potential PET-MAD, which also gave the vibrations, and relaxed with its cell in r²SCAN (our DFT code). The gap with vibrations is from one snapshot, so its difference from the gap at rest is noisy. A gap is at Γ. It passes over one filled level for every 20 anions, and up to as many empty ones that are spread over fewer than ten atoms. The optical permittivity is from r²SCAN in VASP.", "check_against_measurements": {"summary": "This method failed its check, against 20 barriers for holes by photoemission on MoS₂ and WS₂ of one or more layers. A change of insulator was 1.31 eV off (root mean square), where 0.5 was allowed and predicting no change gives 1.28. The values were 1.0 eV off, and the worst, one each of TiO₂ and ZnO, 2.5 eV. Three changes of channel on silica were 0.95 eV off, against 0.57. Six conduction edges by internal photoemission were from 0.4 eV too low to 1.4 eV too high. These figures are from before hydrogen was tethered to the anions in the melt. The channel's gap, which the barrier for electrons subtracts, is unchecked, as are the density, the permittivity and the bonds.", "properties": {}}, "known_limit": "Where our DFT code holds a lanthanide's 4f shell in the core, it uses pslibrary's PAW files with an added f projector. That projector was set by agreement with VASP, so a repeat in VASP isn't wholly independent.", "caveats": ["The learned potential treated Nd as La. DFT has Nd with its 4f shell in the core, so the edges leave out any 4f levels.", "By our own rule, a cell is partly crystallised if its cations' strongest Bragg peak is over half a perfect crystal's. Glassy ones have 0.15 to 0.4 of it, and some lie between.", "The hybrid's gaps of these glasses can miss those of real films by about 2 eV either way. Silica's is 9.9 eV against a measured 8.9 (Afanas'ev and Stesmans, 2000)."], "quench_ps": 14.1, "partly_crystallised": false, "density_g_cm3": 5.297, "optical_permittivity_zz": 3.839, "gap_ev": {"r2scan": 3.26, "hse06": 4.223, "dielectric_dependent_pbe0": 5.041, "dielectric_dependent_pbe0_with_vibrations": 4.934}, "cations": {"Ca": {"anions_around": 5.118, "median_bond_angstrom": 2.317}, "Nd": {"anions_around": 6.0, "median_bond_angstrom": 2.394}}, "largest_force_left_ev_angstrom": 0.018, "structure_from_learned_potential": {"lattice_angstrom": [[12.037, 0.0, 0.0], [0.0, 12.037, 0.0], [0.0, 0.0, 12.037]], "sites_fractional": [["O", 0.7801, 0.5819, 0.4791], ["Ca", 0.8593, 0.9411, 0.6023], ["Ca", 0.542, 0.8922, 0.6162], ["O", 0.8778, 0.1512, 0.4947], ["O", 0.8751, 0.3532, 0.6958], ["Nd", 0.1057, 0.342, 0.0685], ["O", 0.7367, 0.3892, 0.2472], ["Ca", 0.2031, 0.3703, 0.5178], ["Nd", 0.4828, 0.8995, 0.0667], ["O", 0.3809, 0.2636, 0.4878], ["Nd", 0.8905, 0.2937, 0.33], ["O", 0.9088, 0.0522, 0.004], ["O", 0.3787, 0.0298, 0.9696], ["O", 0.6411, 0.7982, 0.099], ["O", 0.9774, 0.4094, 0.1963], ["Nd", 0.5442, 0.1491, 0.3766], ["O", 0.6287, 0.5547, 0.0172], ["O", 0.5053, 0.5464, 0.3562], ["Nd", 0.0727, 0.5454, 0.3089], ["O", 0.0008, 0.1585, 0.25], ["O", 0.9402, 0.9034, 0.2074], ["Ca", 0.891, 0.0331, 0.3457], ["O", 0.6281, 0.2816, 0.4806], ["O", 0.4194, 0.9822, 0.7322], ["Nd", 0.8281, 0.5013, 0.1021], ["O", 0.1054, 0.8849, 0.9723], ["O", 0.4144, 0.7744, 0.2093], ["O", 0.2272, 0.4205, 0.9231], ["Nd", 0.8335, 0.189, 0.8964], ["Nd", 0.361, 0.6308, 0.4676], ["Ca", 0.9363, 0.682, 0.831], ["Nd", 0.6509, 0.2437, 0.1253], ["O", 0.9611, 0.8896, 0.4544], ["O", 0.1297, 0.3478, 0.6977], ["O", 0.5937, 0.7815, 0.7829], ["O", 0.2412, 0.2994, 0.2098], ["O", 0.4808, 0.2581, 0.9995], ["Ca", 0.9591, 0.9416, 0.8577], ["O", 0.6593, 0.0764, 0.996], ["O", 0.6359, 0.4617, 0.6332], ["O", 0.4852, 0.7147, 0.5897], ["Nd", 0.4271, 0.6936, 0.7815], ["Ca", 0.6933, 0.7226, 0.9287], ["O", 0.186, 0.1673, 0.0244], ["Nd", 0.4102, 0.4327, 0.9757], ["Nd", 0.7758, 0.9497, 0.0968], ["Ca", 0.6558, 0.4544, 0.4145], ["O", 0.2433, 0.5016, 0.3822], ["Nd", 0.32, 0.1043, 0.6052], ["Nd", 0.0738, 0.0287, 0.1041], ["O", 0.4584, 0.0245, 0.2204], ["Ca", 0.9335, 0.5026, 0.5684], ["O", 0.9634, 0.8298, 0.7105], ["O", 0.877, 0.6467, 0.2217], ["Nd", 0.3559, 0.1622, 0.1217], ["Nd", 0.4672, 0.369, 0.633], ["O", 0.0083, 0.2732, 0.9114], ["O", 0.6445, 0.2485, 0.7796], ["O", 0.244, 0.7412, 0.7367], ["O", 0.456, 0.0058, 0.4824], ["Nd", 0.8437, 0.7383, 0.3891], ["Ca", 0.2093, 0.5166, 0.7513], ["O", 0.1643, 0.0703, 0.7445], ["Nd", 0.7474, 0.2404, 0.6182], ["O", 0.16, 0.173, 0.513], ["Ca", 0.0945, 0.8436, 0.3279], ["O", 0.2045, 0.9991, 0.2675], ["Nd", 0.0977, 0.7548, 0.601], ["Ca", 0.983, 0.744, 0.0892], ["Nd", 0.3595, 0.9085, 0.3431], ["Ca", 0.9891, 0.4304, 0.8205], ["Ca", 0.3759, 0.4079, 0.2878], ["Ca", 0.203, 0.2356, 0.8409], ["O", 0.3877, 0.5382, 0.1323], ["O", 0.7197, 0.8337, 0.5382], ["O", 0.7718, 0.6029, 0.7947], ["Nd", 0.6761, 0.6596, 0.6296], ["Ca", 0.1644, 0.1743, 0.3324], ["O", 0.007, 0.6548, 0.4538], ["O", 0.8706, 0.0815, 0.7355], ["Nd", 0.511, 0.1225, 0.8532], ["O", 0.9672, 0.5574, 0.9746], ["O", 0.4742, 0.5012, 0.8126], ["O", 0.3727, 0.7771, 0.958], ["O", 0.2377, 0.7925, 0.448], ["Ca", 0.2799, 0.6922, 0.1029], ["Nd", 0.0236, 0.1893, 0.6404], ["O", 0.1281, 0.7038, 0.2033], ["O", 0.7298, 0.1106, 0.2542], ["O", 0.3252, 0.5014, 0.6078], ["Nd", 0.6724, 0.445, 0.8366], ["O", 0.4931, 0.267, 0.2367], ["O", 0.855, 0.8132, 0.9589], ["Nd", 0.5495, 0.6303, 0.1821], ["Nd", 0.2572, 0.9201, 0.8507], ["O", 0.76, 0.3448, 0.9883], ["O", 0.0153, 0.3914, 0.442], ["O", 0.04, 0.5844, 0.7034], ["O", 0.3802, 0.2316, 0.7467]]}, "structure_after_r2scan": {"lattice_angstrom": [[12.042, -0.029, 0.156], [-0.029, 11.536, 0.037], [0.156, 0.037, 12.024]], "sites_fractional": [["O", 0.7915, 0.5642, 0.4895], ["Ca", 0.862, 0.9387, 0.6068], ["Ca", 0.5556, 0.8907, 0.6058], ["O", 0.8723, 0.1324, 0.5031], ["O", 0.8899, 0.3428, 0.6718], ["Nd", 0.0853, 0.3666, 0.0535], ["O", 0.7248, 0.3678, 0.2266], ["Ca", 0.2212, 0.365, 0.5306], ["Nd", 0.4869, 0.9207, 0.0709], ["O", 0.4124, 0.263, 0.5104], ["Nd", 0.8597, 0.2698, 0.323], ["O", 0.9117, 0.0517, 0.0067], ["O", 0.3666, 0.0428, 0.9777], ["O", 0.6399, 0.8109, 0.0881], ["O", 0.9596, 0.4086, 0.2002], ["Nd", 0.5369, 0.1714, 0.3833], ["O", 0.6332, 0.5575, 0.0175], ["O", 0.5021, 0.5613, 0.355], ["Nd", 0.0943, 0.507, 0.3061], ["O", 0.9878, 0.1354, 0.2588], ["O", 0.9312, 0.8675, 0.2178], ["Ca", 0.8865, 0.0081, 0.3556], ["O", 0.6821, 0.2831, 0.4415], ["O", 0.4281, 0.9743, 0.7381], ["Nd", 0.8096, 0.4942, 0.1045], ["O", 0.1145, 0.8781, 0.9868], ["O", 0.4122, 0.7976, 0.2124], ["O", 0.2229, 0.4349, 0.9234], ["Nd", 0.8276, 0.1809, 0.8957], ["Nd", 0.3667, 0.6412, 0.4707], ["Ca", 0.9337, 0.6811, 0.8281], ["Nd", 0.633, 0.2298, 0.1232], ["O", 0.9736, 0.8746, 0.466], ["O", 0.1295, 0.3479, 0.698], ["O", 0.6097, 0.7837, 0.7689], ["O", 0.2186, 0.3372, 0.207], ["O", 0.4758, 0.2685, 0.0005], ["Ca", 0.9803, 0.951, 0.8556], ["O", 0.6466, 0.0636, 0.9993], ["O", 0.64, 0.44, 0.6472], ["O", 0.4994, 0.706, 0.59], ["Nd", 0.4332, 0.7074, 0.7777], ["Ca", 0.694, 0.7298, 0.9234], ["O", 0.1707, 0.182, 0.0305], ["Nd", 0.3996, 0.4454, 0.9801], ["Nd", 0.7823, 0.9446, 0.1028], ["Ca", 0.6657, 0.4721, 0.3796], ["O", 0.2533, 0.4997, 0.3997], ["Nd", 0.329, 0.1008, 0.6148], ["Nd", 0.0724, 0.0365, 0.1104], ["O", 0.4678, 0.0493, 0.219], ["Ca", 0.9519, 0.4897, 0.5517], ["O", 0.9694, 0.8321, 0.7137], ["O", 0.7441, 0.6222, 0.2498], ["Nd", 0.3375, 0.1755, 0.1303], ["Nd", 0.4606, 0.3839, 0.6555], ["O", 0.997, 0.2769, 0.9074], ["O", 0.6531, 0.2349, 0.7864], ["O", 0.2448, 0.7483, 0.7369], ["O", 0.4578, 0.0092, 0.4817], ["Nd", 0.8397, 0.7224, 0.3907], ["Ca", 0.2037, 0.5336, 0.7562], ["O", 0.1648, 0.0618, 0.7512], ["Nd", 0.7442, 0.251, 0.6149], ["O", 0.1806, 0.1621, 0.513], ["Ca", 0.0912, 0.8079, 0.3296], ["O", 0.2199, 0.0366, 0.246], ["Nd", 0.0962, 0.7583, 0.5957], ["Ca", 0.9995, 0.7385, 0.0721], ["Nd", 0.3525, 0.934, 0.3377], ["Ca", 0.9771, 0.43, 0.8061], ["Ca", 0.3756, 0.4328, 0.277], ["Ca", 0.1946, 0.2355, 0.8437], ["O", 0.3925, 0.555, 0.1298], ["O", 0.7311, 0.8203, 0.5269], ["O", 0.775, 0.5896, 0.7975], ["Nd", 0.6825, 0.6431, 0.6333], ["Ca", 0.137, 0.2011, 0.3386], ["O", 0.0176, 0.6416, 0.4307], ["O", 0.8842, 0.0817, 0.7388], ["Nd", 0.5047, 0.1245, 0.8586], ["O", 0.9708, 0.5488, 0.9777], ["O", 0.4781, 0.5144, 0.8198], ["O", 0.3846, 0.7854, 0.9545], ["O", 0.2427, 0.7996, 0.4435], ["Ca", 0.2857, 0.7082, 0.1039], ["Nd", 0.0242, 0.1871, 0.6289], ["O", 0.1245, 0.6743, 0.1951], ["O", 0.7409, 0.1025, 0.2456], ["O", 0.3272, 0.5134, 0.6185], ["Nd", 0.6622, 0.4402, 0.8523], ["O", 0.4785, 0.2809, 0.2407], ["O", 0.8628, 0.8089, 0.9593], ["Nd", 0.5608, 0.6497, 0.1809], ["Nd", 0.2618, 0.9194, 0.8588], ["O", 0.7509, 0.3379, 0.9912], ["O", 0.0316, 0.3541, 0.4353], ["O", 0.0386, 0.5891, 0.691], ["O", 0.3775, 0.2335, 0.7557]]}, "run_times": ["r²SCAN and HSE06 on the channel in our DFT code, 2 runs (3 to 12 atoms): 8 to 30 s each on 16 vCPUs (AMD EPYC, Intel Xeon).", "melt, quench and vibrations of the glass with PET-MAD, 6 runs (99 atoms): 1,667 to 2,069 s each on 4 vCPUs (AMD EPYC).", "r²SCAN relaxation of the glass in our DFT code, 6 runs (99 atoms): 126 to 979 s each on 16 vCPUs (AMD EPYC, Intel Xeon).", "levels of the glass in our DFT code, once with HSE06 and twice with dielectric-dependent PBE0, 6 runs (99 atoms): 242 to 639 s each on 16 vCPUs (AMD EPYC, Intel Xeon).", "melt and quench of the film with PET-MAD, 16 runs (120 atoms): 1,311 to 1,998 s each on 4 vCPUs (AMD EPYC).", "relaxation of the sheet on the film with PET-MAD and D3, 16 runs (156 atoms): 335 to 581 s each on 4 vCPUs (AMD EPYC).", "r²SCAN+rVV10 relaxation of the stack in our DFT code, 16 runs (156 atoms): 84 to 249 s each on 16 vCPUs (AMD EPYC, Intel Xeon)."]}